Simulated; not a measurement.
{"formula": "Pd4AuZn3", "space_group": "P4/mmm", "property": "Bader charges", "method": {"name": "r²SCAN, with Bader's analysis of the density", "program": "our DFT code", "known_error": "In our tests on over 100 crystals, our DFT code's and VASP's mean charges of an element differed by 0.01 e in the median, and by about 0.3 e at most, in perchlorates, where our DFT code's match a calculation with all the electrons."}, "notes": ["Sites are numbered by element in the order of the structure's list, and are given only where an element's atoms differ by 0.05 e or more.", "A Bader charge is not an oxidation state: in a salt it's usually smaller, and in an alloy it also counts how the atoms share the space.", "Our own script averages the atoms' charges, and gives any maximum of the density on a bond between two like atoms of a non-metal or metalloid to those atoms.", "Electrons between the atoms, as in an electride, count as an atom's unless the density has a maximum there.", "The values leave out spin–orbit coupling."], "values": {"mean_charges_e": {"Pd": -0.31, "Au": -0.35, "Zn": 0.53}, "charges_of_unlike_sites_e": {"Zn1": 0.49, "Zn2": 0.59, "Zn3": 0.51}, "mean_basin_volumes_Å3": {"Pd": 16.2, "Au": 18.3, "Zn": 11.1}}, "structure": {"cell": {"a": 4.088, "c": 6.972}, "sites": [["Pd", "4i", 0, 0.5, 0.268], ["Au", "1a", 0, 0, 0], ["Zn", "1b", 0, 0, 0.5], ["Zn", "1c", 0.5, 0.5, 0], ["Zn", "1d", 0.5, 0.5, 0.5]], "relaxed_in": "r²SCAN", "starting_structure": "a calculated one from the Alexandria database"}, "ground_state": {"method": "r²SCAN", "program": "our DFT code", "energy_above_hull_meV_per_atom": 5, "magnetic_order": "none"}, "run_times": {"this_property": ["Our DFT code, r²SCAN single point with Bader charges (8 atoms, 720 k-points): 21 s on 4 vCPUs (AMD EPYC)."]}}